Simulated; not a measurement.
{"formula": "NaVO3", "space_group": "C2/c", "property": "Seebeck coefficient against doping and temperature", "of": {"carriers": "electrons"}, "method": {"name": "Boltzmann equation at a constant relaxation time, on HSE06's bands with spin–orbit coupling, as our own script fitted them to its levels and r²SCAN's", "program": "The DFT code and BoltzTraP2 26.3.1", "known_error": "In our only tests with gaps over 1 eV in r²SCAN, on three oxides and TiCoSb, whose gaps reach 2.2 eV, it fell short of all 14 measured coefficients, typically by a third."}, "notes": ["BoltzTraP2 interpolated the bands from 146 k-points that symmetry leaves distinct, and misses further points near the edges by about 3 meV.", "Each mass is that of one parabolic band with as many electrons and the same conductivity or Seebeck coefficient.", "The values without an axis are for grains of all orientations side by side. In so low a symmetry the axes are the conductivity's principal ones, which are found anew at each doping and temperature.", "While one sign of carrier conducts, the coefficient depends on how the relaxation time changes with energy, and not on its length. The second set of values has scattering in proportion to the density of states, which in doped crystals missed measurements by more, nearly always falling short, and sometimes had the wrong sign.", "Doping only moves the Fermi level in the static crystal's bands, which is crude at 10²¹ per cm³. Phonon drag and polarons are left out, and whether the crystal can be so doped or so heated isn't calculated.", "The remaining notes are on the crystal's structure and ground state.", "A measured crystal that otherwise matches it is reported with a distortion to a lower symmetry, which the calculated one lacks.", "In a chromate or an alkali metal's vanadate, the gap in r²SCAN can be too wide, as four were by 15 to 23% in our tests."], "caution": "Some of these results are doubtful; see the notes after them.", "structure": {"cell": {"a": 10.615, "b": 9.424, "c": 5.877, "beta": 109.62}, "sites": [["Na", "4e", 0, 0.088, 0.25], ["Na", "4e", 0, 0.7159, 0.25], ["V", "8f", 0.2078, 0.4102, 0.2327], ["O", "8f", 0.1276, 0.1001, 0.6662], ["O", "8f", 0.1434, 0.2513, 0.1738], ["O", "8f", 0.1476, 0.4967, 0.4498]], "relaxed_in": "r²SCAN", "starting_structure": "a measured one from the Crystallography Open Database"}, "values": {"net_doping_per_cm3": [1e+18, 1e+19, 1e+20, 1e+21], "seebeck_coefficient_microvolt_per_K": {"300 K": [-854, -656, -458, -260], "600 K": [-890, -691, -493, -293], "900 K": [-911, -713, -514, -315]}, "seebeck_coefficient_with_scattering_by_density_of_states_microvolt_per_K": {"300 K": [-873, -676, -479, -296], "600 K": [-958, -760, -561, -363], "900 K": [-975, -776, -578, -378]}, "seebeck_coefficient_by_axis_microvolt_per_K": {"best conducting": {"300 K": [-863, -665, -467, -269], "600 K": [-896, -697, -499, -299], "900 K": [-917, -719, -520, -321]}, "second": {"300 K": [-832, -633, -435, -239], "600 K": [-870, -672, -473, -273], "900 K": [-883, -684, -486, -285]}, "third": {"300 K": [-807, -609, -410, -210], "600 K": [-839, -641, -442, -242], "900 K": [-854, -655, -457, -256]}}, "conductivity_over_relaxation_time_1e18_per_ohm_m_s": {"300 K": [0.0022, 0.022, 0.22, 2.1], "600 K": [0.0019, 0.019, 0.19, 1.9], "900 K": [0.0019, 0.019, 0.19, 1.8]}, "conductivity_over_relaxation_time_by_axis_1e18_per_ohm_m_s": {"best conducting": {"300 K": [0.0052, 0.052, 0.52, 5.1], "600 K": [0.0048, 0.048, 0.48, 4.8], "900 K": [0.0048, 0.048, 0.48, 4.8]}, "second": {"300 K": [0.00071, 0.0071, 0.071, 0.67], "600 K": [0.00054, 0.0054, 0.054, 0.52], "900 K": [0.00047, 0.0047, 0.047, 0.46]}, "third": {"300 K": [0.0006, 0.006, 0.059, 0.55], "600 K": [0.00036, 0.0036, 0.036, 0.34], "900 K": [0.00027, 0.0027, 0.027, 0.26]}}, "fermi_level_above_the_conduction_band_bottom_eV": {"300 K": [-0.2, -0.14, -0.08, -0.02], "600 K": [-0.44, -0.32, -0.2, -0.08], "900 K": [-0.69, -0.51, -0.33, -0.15]}, "conductivity_mass_in_electron_masses": {"300 K": [13, 13, 13, 13], "600 K": [15, 15, 15, 15], "900 K": [15, 15, 15, 15]}, "seebeck_mass_in_electron_masses": {"300 K": [16, 16, 16, 16], "600 K": [11, 11, 11, 10], "900 K": [8.4, 8.5, 8.4, 8.2]}, "highest_power_factor_over_relaxation_time_1e10_W_per_m_K2_s": {"300 K": 14, "600 K": 16, "900 K": 18}, "doping_at_that_power_factor_per_cm3": {"300 K": 1e+21, "600 K": 1e+21, "900 K": 1e+21}, "seebeck_coefficient_at_that_power_factor_microvolt_per_K": {"300 K": -260, "600 K": -293, "900 K": -315}, "gap_of_these_bands_eV": 4.86}, "ground_state": {"method": "r²SCAN", "program": "dft", "energy_above_hull_meV_per_atom": 0, "magnetic_order": "none"}, "notes_on_the_results": {"notes": ["The electrons are so heavy that they may hop rather than move in bands, which the calculation assumes.", "The bands are r²SCAN's, corrected by a fit to HSE06's own levels at 38 k-points. Near the edges the fit misses a point that is left out of it by about 7 meV, on average.", "The bands have a gap of 4.86 eV, against a gap of 3.63 eV in r²SCAN with spin–orbit coupling.", "Within 0.3 eV of their bottom, the conduction bands have minima at the zone-boundary point k = (1, 0, 0) (one valley) and at a point near k = (0, 0.5, 0.5) (2 valleys, shared by 2 bands, 0.18 eV higher). Here k is in the reciprocal axes of the conventional cell. Valleys with a barrier of under 15 meV between them count as one.", "The highest power factor is sought among the dopings of 10¹⁷ to 10²¹ per cm³ that give the coefficient the carriers' own sign, and leave the Fermi level within 0.5 eV of the gap. At 300, 600 and 900 K it is still rising at one of those limits.", "The remaining notes are on the crystal's structure and ground state.", "The crystal's relaxation began in space group Cc with 20 atoms in the primitive cell, and ended within 0.03 Å of the higher symmetry of space group C2/c."]}, "run_times": {"this_property": ["r²SCAN+SOC single point with band energies, 5 runs (20 atoms, 36 k-points): from 12 s (bands at 8 k-points) to 41 s (bands at 65 k-points) on 16 vCPUs (AMD EPYC), summing to 2.0 min.", "Gaussian-process model of a hybrid's correction to the bands, 3 runs: 2 to 3 s each on 4 vCPUs (AMD EPYC), summing to 8 s.", "HSE06+SOC single point with band energies, 3 runs (20 atoms, 18 k-points, light settings): from 74 s (bands at 9 k-points) to 84 s (bands at 12 k-points) on 32 vCPUs (AMD EPYC), summing to 4.0 min.", "BoltzTraP2, band interpolation and Boltzmann transport (20 atoms, 21 bands, 146 irreducible k-points): 9 s on 4 vCPUs (AMD EPYC).", "BoltzTraP2, band interpolation and search for valleys (20 atoms, 21 bands, 146 irreducible k-points): 4 s on 4 vCPUs (AMD EPYC).", "Together these used 2.7 vCPU-hours."]}}